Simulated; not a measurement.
{"formula": "Rh2SbAs", "space_group": "P2_1/m", "property": "orbital make-up of the electronic states", "method": {"name": "r²SCAN, with Löwdin's projections of the states", "program": "our DFT code", "known_error": "In our tests on 61 crystals, our DFT code and VASP agreed within 0.05 eV on a centre and 1 point on a share nine times in ten, but another choice of orbitals often changes a share by 10 to 60% of itself, and typically moves a centre by 0.1 eV, or by 0.3 for an early metal's d and 0.7 for a metal's p."}, "notes": ["Our DFT code projects the states on free atoms' orbitals, made orthogonal by Löwdin's method, and our own script averages over energy, so counts and shares are approximate.", "A shell's centre is the mean energy of the middle 80% of its filled states, over all its element's atoms, and its marks are the means around their 10% and 90% points. Its count includes its share of the bonds, so a formally empty shell has one too.", "Energies are from the Fermi level, and states are counted down to −12 eV, or −17 for Sb 5s, Sb 5p, As 4s and As 4p. A shell may have gaps between its marks, so its centre is a mean and needn't be a level. Weight in a distant band can pull a mark far out, and the centre too.", "Densities of states are of both spins, and are converged to about 5%, except beside narrow peaks and in dips. Those at the Fermi level are averaged over about 0.1 eV, so beside a steep edge they take in its tail.", "The rest of the states lies in shells that aren't named, such as most elements' outer s, or in no orbital, as between the atoms. Most metals' empty p shells aren't projected on, so their neighbours' counts and shares take in part of that weight.", "These states are calculated without spin–orbit coupling, which would split Sb 5p."], "values": {"filled_shells": {"Rh 4d": {"electrons_per_atom": 8.4, "centre_eV": -3.13, "lower_mark_eV": -5.5, "upper_mark_eV": -1.3}, "Sb 5s": {"electrons_per_atom": 1.6, "centre_eV": -10.56, "lower_mark_eV": -12.1, "upper_mark_eV": -5.7}, "Sb 5p": {"electrons_per_atom": 3.1, "centre_eV": -4.57, "lower_mark_eV": -7.2, "upper_mark_eV": -1.7}, "As 4s": {"electrons_per_atom": 1.7, "centre_eV": -12.09, "lower_mark_eV": -13.3, "upper_mark_eV": -6.7}, "As 4p": {"electrons_per_atom": 3.3, "centre_eV": -4.68, "lower_mark_eV": -6.7, "upper_mark_eV": -1.6}}, "states_at_the_fermi_level_per_eV_per_atom": 0.46, "mean_states_per_eV_per_atom_in_ranges_from_the_fermi_level": {"−1.5 to 0 eV": 0.46, "−0.3 to 0 eV": 0.41, "0 to 0.3 eV": 0.47, "0 to 1.5 eV": 0.51}, "shares_at_the_fermi_level_percent": {"Rh 4d": 63, "As 4p": 13, "Sb 5p": 12, "As 4s": 4, "Sb 5s": 4, "the rest": 3}, "states_at_the_fermi_level_per_eV_per_atom_of_its_element": {"Rh 4d": 0.58, "Sb 5s": 0.074, "Sb 5p": 0.22, "As 4s": 0.082, "As 4p": 0.25}}, "structure": {"cell": {"a": 5.825, "b": 3.763, "c": 6.265, "beta": 90.5}, "sites": [["Rh", "2e", 0.0024, 0.25, 0.2141], ["Rh", "2e", 0.4937, 0.25, 0.3173], ["Sb", "2e", 0.2997, 0.25, 0.9077], ["As", "2e", 0.8004, 0.25, 0.5835]], "relaxed_in": "r²SCAN", "starting_structure": "a calculated one from the Open Quantum Materials Database"}, "ground_state": {"method": "r²SCAN", "program": "our DFT code", "energy_above_hull_meV_per_atom": 37, "magnetic_order": "none"}, "notes_on_the_results": {"notes": ["Within 1.5 eV of the Fermi level the density of states, per eV and atom and averaged over about 0.1 eV, is highest (1.02) at the lower end of that range. Within 1.5 eV of the Fermi level it is lowest (0.19) at −0.70 eV.", "The remaining notes are on the crystal's structure and ground state.", "Another structure of this formula, one from Alexandria in space group P2_1/c, lies 5 meV per atom below the crystal."]}, "run_times": {"this_property": ["Our DFT code, r²SCAN single point with density of states (8 atoms, 360 k-points, 2,178-point k-mesh for the density of states): 29 s on 16 vCPUs (AMD EPYC)."]}}